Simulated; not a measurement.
{"formula": "In2BiSb", "space_group": "I-42d", "property": "surface energy and work function", "of": {"face": "(1 0 1)", "terminations": ["half a plane of In, with Bi at 0.74 Å beneath it as cut", "half a plane of In, with Bi at 0.74 Å beneath it as cut"]}, "method": {"name": "r²SCAN+rVV10 on a slab", "program": "dft", "known_error": "In our r²SCAN tests, work functions were 0.2 eV too low on average and up to 0.7 (37 faces of 16 crystals), and five elements' mean surface energies within 21% of measurement; compounds' are untested."}, "notes": ["The surface stress is rough: in our test on one face of a metal, it went from 0.8 to 1.9 N/m with the mesh and the thickness.", "The cut leaves half of one plane on each side, and a face that ends in a whole plane can have very different values.", "The cut breaks 6.1 In–Bi (2.90 Å) and 2.0 In–Sb (2.83 Å) bonds per nm², for the two new faces together.", "The slab's two sides end in the same planes, but their atoms may lie differently, so its energy and stress are their means, and any pair of numbers has one for each.", "The slab is bare and stoichiometric. A learned potential (PET-OMat) chose its cut and starting positions, from which r²SCAN+rVV10 relaxed it, with its middle held. A reconstruction may have been missed, and no other thickness was tried.", "The values leave out spin–orbit coupling."], "caution": "Some of these results are doubtful; see the notes after them.", "values": {"mean_surface_energy_J_per_m2": 0.67, "work_function_eV": [4.17, 3.95], "mean_tensile_surface_stress_averaged_over_directions_N_per_m": 0.9, "outer_atoms_move_out_from_slab_middle_A": [{"In": -1.03}, {"In": -1.22}]}, "structure": {"cell": {"a": 6.619, "c": 13.223}, "sites": [["In", "8d", 0.2589, 0.25, 0.125], ["Bi", "4a", 0, 0, 0], ["Sb", "4b", 0, 0, 0.5]], "relaxed_in": "r²SCAN+rVV10", "starting_structure": "a calculated one from the Alexandria database", "slab": {"atoms": 48, "thickness_A": 17.8, "surface_cell": {"a": 8.1, "b": 12.38, "gamma": 102.6}}}, "ground_state": {"method": "r²SCAN+rVV10", "program": "dft", "energy_above_hull_meV_per_atom": 2, "magnetic_order": "none"}, "notes_on_the_results": {"notes": ["Relaxing forms new In–In bonds of 3.06 Å.", "It moves In atoms by up to 1.7 Å, so the values are of a face that has rearranged, and may no longer end as it was cut.", "Another cut of this face gives 0.58 J/m², as the mean of its two sides.", "Another cut of this face gives 0.69 J/m², as the mean of its two sides.", "The remaining notes are on the crystal's structure and ground state.", "The ground state's bands, in r²SCAN+rVV10, touch or overlap only slightly, and that functional can close a real gap."]}, "run_times": {"this_property": ["The learned potential PET-OMat, first guess at the structure, which DFT may not use (8 atoms): 7 s on 4 vCPUs (AMD EPYC).", "The learned potential PET-OMat, screening and relaxations of candidate slabs, 3 runs (at most 112 atoms): from 49 s (1 face) to 7.0 min (13 faces) on 16 vCPUs, summing to 8.8 min.", "r²SCAN+rVV10 relaxation in a fixed cell (24 atoms, 25 k-points, cell with vacuum, 5 steps): 6 s on one H100 GPU.", "r²SCAN+rVV10 relaxation in a fixed cell (16 atoms, 36 k-points, cell with vacuum, 5 steps): 88 s on 4 vCPUs (Intel Xeon 6975P-C).", "r²SCAN+rVV10 single point, 5 runs: from 38 s (8 atoms, 686 k-points) to 2.9 min (24 atoms, 49 k-points, cell with vacuum) on 4 vCPUs, summing to 10 min.", "r²SCAN+rVV10 single point with band energies (24 atoms, 49 k-points, bands at 20 k-points, cell with vacuum): 6 s on one H100 GPU.", "r²SCAN+rVV10 single point with band energies, 2 runs (cell with vacuum): 66 s (16 atoms, 81 k-points, bands at 16 k-points) and 7.3 min (48 atoms, 36 k-points, bands at 17 k-points) on 16 vCPUs (Intel Xeon).", "r²SCAN+rVV10 relaxation in a fixed cell, 3 runs (cell with vacuum): from 85 s (24 atoms, 30 k-points, 7 steps) to 3.7 min (48 atoms, 15 k-points, 7 steps) on 16 vCPUs, summing to 8.1 min.", "r²SCAN+rVV10 single point, 5 runs: from 54 s (24 atoms, 63 k-points, cell with vacuum) to 5.0 min (48 atoms, 35 k-points, cell with vacuum) on 16 vCPUs, summing to 14 min.", "Together these used 11 vCPU-hours and 12 s of an H100.", "These runs were for 5 cuts of its faces together."]}}